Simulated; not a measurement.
{"formula": "Sc3AgGa3", "space_group": "C2/m", "property": "magnetic ground state among collinear orders", "method": {"name": "r²SCAN", "program": "dft", "known_error": "On metals with no moment on V to Ni or in an f shell in our tests, it told rightly whether a magnet has a net moment or is an antiferromagnet in 4 of 7, gave moments to 7 of 18 that have no magnetic order, and made weak magnets' moments several times too large. Its competing phases and elements may have used any of our builds. Put on one zero, their energies agreed within 0.13 meV per atom in nine of ten, but about one magnetic run in fifty ended in another state."}, "notes": ["The moments are spins alone, and a site's is that within a sphere whose radius is about 0.4 of its atom's shortest bond.", "A label such as Sc2 counts that element's sites, in the structure's order.", "The polarisation is averaged over about 0.1 eV."], "caution": "Some of these results are doubtful; see the notes after them.", "values": {"magnetic_order": "ferromagnetic", "kind_of_order_is_decided_in_this_method": false, "net_moment_μB_per_formula_unit": 0.23, "magnetisation_T": 0.02, "site_moments_μB": {"Sc2": 0.06, "Sc3": 0.05}, "spin_polarisation_at_fermi_level_percent": 22, "list_of_orders": [{"order": "parallel spins", "energy_meV_per_magnetic_atom": 0}, {"order": "no moments", "energy_meV_per_magnetic_atom": 0.4}]}, "structure": {"cell": {"a": 10.271, "b": 4.203, "c": 13.344, "beta": 109.17}, "sites": [["Sc", "4i", 0.0274, 0, 0.378], ["Sc", "4i", 0.1037, 0, 0.924], ["Sc", "4i", 0.2282, 0, 0.2205], ["Ag", "4i", 0.2625, 0, 0.6054], ["Ga", "4i", 0.3774, 0, 0.4469], ["Ga", "4i", 0.3863, 0, 0.9257], ["Ga", "4i", 0.486, 0, 0.7727]], "relaxed_in": "r²SCAN", "starting_structure": "a calculated one from the Alexandria database"}, "ground_state": {"method": "r²SCAN", "program": "dft", "energy_above_hull_meV_per_atom": 28}, "notes_on_the_results": {"notes": ["By their coarse meshes of k-points, the list's energies can be several meV off.", "The magnetic order is undecided, since the lowest states are too close to rank with confidence. The values are for one of them. DFT often gives a metal weak moments that the real one lacks, so this one's may not be real.", "This is the lowest state found from eight collinear starts. The list's distances and energies, per magnetic atom, are from rougher runs with fewer k-points, on the structure relaxed from parallel spins. With the full k-points, and relaxed only where that promised a gain, the best other state lies 0.3 meV per magnetic atom higher. The atoms that count as magnetic here are 2/3 of the Sc."]}}